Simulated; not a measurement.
{"property": "hyperfine couplings of a paramagnetic defect, as ESR and ENDOR would see them", "host": "monoclinic HfO₂", "formula": "HfO2", "defect": "an interstitial F next to an interstitial H", "symbol": "F_i–H_i", "charge": -1, "spin_S": "1/2", "method": "Every coupling is calculated by DFT, and not measured, in the plane-wave PAW program VASP 6.6.1 (a patched build), with the tensors as in Szász, Hornos, Marsman and Gali (Phys. Rev. B 88, 075202). Each is under its method's name: the screened hybrid HSE06; DD-PBE0, an unscreened hybrid with a share of 1/ε∞ = 0.22 of exact exchange (with ε∞ from r²SCAN in our DFT code); the meta-GGA r²SCAN; or the GGA PBEsol. With less exact exchange a trapped carrier tends to spread further. The cell has 144 sites, on r²SCAN's lattice from our DFT code, with the Γ point alone, a cutoff of 400 eV and the PAW files F, H, Hf_sv and O. The starting structure and the spin came from an earlier search over sites, shapes and spins, in r²SCAN and HSE06 in our DFT code. HSE06 relaxed it at that spin, aiming at forces under 0.05 eV/Å. Each method was then made self-consistent at that one structure and spin, from HSE06's orbitals. The contact term includes VASP's perturbative term for the core's polarisation at F and O, which VASP finds with a GGA's potential in every method. It leaves out the frozen core's polarisation at Hf. No quadrupole coupling is given for Hf, as the field gradient there depends too much on the PAW file or on spin–orbit coupling. The calculation is scalar-relativistic, with no spin–orbit coupling, and so has no g shift and no orbital term. It has no vibrations either. Nuclear spins, moments and abundances are from EasySpin's table, after Stone (IAEA INDC(NDS)-0658 and 0650).", "lab_check": "Couplings of a host's own d metal, or of a guest like it, with spin in its d shell are hardly checked, and may be as poor as those of other transition metals. For transition-metal guests' own nuclei, the method missed its check against 28 measured couplings: HSE06's median error in a coupling's size was 39%, with 8 within 30%. DD-PBE0's was 39%, r²SCAN's 51% and PBEsol's 48%. Even the 16 d³ and d⁵ ions of V to Fe, which have little orbital moment, were all too small in size in HSE06, by 30 to 57%. The 5 d⁷ and d⁸ ions of Co, Ni and Cu, whose orbital term is left out, were all too large, by 15 to 216%. For nuclei other than transition-metal guests' own, the method passed its check against 73 measured couplings of 45 centres: HSE06's median error in a coupling's size was 7%, with 65 within 30%. DD-PBE0's was 7%, r²SCAN's 10% and PBEsol's 19%. HSE06's median error in 16 measured quadrupole couplings' sizes was 8%, and 58 of 71 centres had the point group of their source's model. Signs weren't checked, and many of the measured values were read from abstracts or from others' tables. Another 8 measured centres have no finished calculation.", "known_error": "In tests in HSE06 on a few centres, the largest coupling of the atom with the most spin changed by up to 7% in a cell twice as large (5 centres, in SiC, AlN, Si₃N₄ and HfO₂), by up to 3% with a higher cutoff and finer grids (9 centres), and by under 1% when relaxed further (10). In the first two of those tests, weaker couplings changed by up to 11% and 6%. All of those were at the Γ point. For five more centres in smaller cells of InGaZnO₄, In₂O₃ and ZnO, three of them at a mean-value point, the higher cutoff and finer grids changed none by over 4%. In narrower gaps the spin reaches further, and the errors are larger: for Se⁺ in Si, in PBEsol, 512 sites on a mesh changed the nearest Si's coupling by about 20%, and a weaker one by over a factor of two. Each PAW file was tested on a few small radicals or free ions, against all-electron X2C in PySCF in the same functional, with the coupling's operator by our own code. Each isotope below has VASP's error in a for the worst test with s-like spin, and for the worst with pure p or d spin, whose a comes from polarisation alone, where there was such a test. Those errors are percentages of the all-electron HSE06 value, and a positive one lies on the side away from zero. With p or d spin, much of r²SCAN's and PBEsol's difference from HSE06 in a is this error in the core's treatment, so b and the atoms' spins compare the functionals more fairly. The field gradients weren't tested in that way. Quadrupole couplings of B, Zn, Ga, Ge and In may be somewhat off. Searching 61 defects again, with three times the random moves, found a lower state at 7 of their 183 stable charges (4%).", "definitions": "Couplings are for H = S·A·I, with the state's whole spin S, and include the sign of the isotope's magnetic moment. The isotropic part a is the contact term. The axial part b is half of the dipolar principal value of largest size, so an axial tensor has a + 2b along its axis and a − b across it. At g = 2, 28.0 MHz splits a line by 1 mT. Vzz is the electric field gradient's principal value of largest size, and η is |Vxx − Vyy|/|Vzz|. In the methods other than HSE06, b and Vzz are from the principal values whose axes lie nearest to HSE06's. An atom's spin is the net spin, in electrons, of all the space that is nearer to it than to any other atom, so a vacancy's is shared among its neighbours. The parts by angular momentum are those within its PAW sphere, which misses much of a diffuse orbital and can take in some of a neighbour's. Places are in Å from the defect's middle. They and the axes are in the Cartesian frame of the primitive cell below. A small v is a vacancy.", "notes": ["In the search this charge was never the lowest, at any Fermi level in the gap, so it would be seen only out of equilibrium, as after light or irradiation.", "Spin lies in the d shell of Hf. Except in high-spin d⁵ and octahedral d³, the missing orbital term can change its couplings by up to a factor of three, or even their sign."], "structure_in_HSE06": {"in_words": "One H lies between the sites, with 1 O at 0.97 Å. One F lies between the sites, with 3 Hf at 2.10 to 2.49 Å and 6 O at 2.25 to 2.54 Å. Those two atoms are 3.20 Å apart.", "atoms_as_element_x_y_z_spin": ["H -0.25 1.28 0.93 0.01", "F 0.25 -1.28 -0.93 0.00", "O 0.03 0.49 0.44 0.01", "O 0.74 2.75 1.13 0.05", "Hf -0.92 -1.46 0.80 0.00", "O 0.88 -0.39 -2.90 0.00", "O -2.02 2.20 2.00 0.00", "Hf -0.46 0.71 -1.81 0.01", "O -1.61 2.33 -0.61 0.00", "Hf 2.10 1.33 0.36 0.33", "O 1.27 -3.45 -1.58 0.00", "Hf 2.29 -1.79 -2.26 0.00", "O 0.77 -2.56 1.15 0.00", "O -2.09 -0.34 -0.83 0.00", "O -1.66 -2.92 -0.60 0.00", "Hf -0.95 3.82 0.81 0.02", "O -0.22 -0.81 2.73 0.00", "Hf -1.38 0.72 3.43 0.00", "O 1.22 1.86 -1.45 0.02", "O 0.34 1.82 3.69 0.00", "O -2.51 -0.30 1.77 0.00", "O 3.02 -0.36 -0.85 0.02", "Hf -3.15 1.17 0.35 0.00"]}, "spin_on_all_atoms_by_element": {"HSE06": {"F": 0.0, "H": 0.01, "Hf": 0.65, "O": 0.33}, "DD-PBE0": {"F": 0.0, "H": 0.01, "Hf": 0.65, "O": 0.34}, "r²SCAN": {"F": 0.0, "H": 0.01, "Hf": 0.65, "O": 0.33}, "PBEsol": {"F": 0.0, "H": 0.01, "Hf": 0.64, "O": 0.35}}, "isotopes": {"¹H": {"I": "1/2", "γ/2π_MHz/T": 42.577, "natural_abundance_percent": 99.9885, "tests_on_radicals": {"with s-like spin": {"all_electron_a_in_HSE06_MHz": 1440, "VASP's_error_percent": {"HSE06": 0, "r²SCAN": 1, "PBEsol": 0}}}}, "¹⁹F": {"I": "1/2", "γ/2π_MHz/T": 40.078, "natural_abundance_percent": 100.0, "tests_on_radicals": {"with s-like spin": {"all_electron_a_in_HSE06_MHz": 999, "VASP's_error_percent": {"HSE06": -1, "r²SCAN": 7, "PBEsol": 0}}, "with pure p spin": {"all_electron_a_in_HSE06_MHz": 153, "VASP's_error_percent": {"HSE06": 32, "r²SCAN": 205, "PBEsol": 59}}, "VASP's_error_in_b_in_HSE06_percent": 1}}, "¹⁷⁷Hf": {"I": "7/2", "γ/2π_MHz/T": 1.728, "Q_barn": 3.37, "natural_abundance_percent": 18.6, "tests_on_radicals": {"with pure d spin": "none", "with s-like spin": {"all_electron_a_in_HSE06_MHz": 511, "VASP's_error_percent": {"HSE06": 10, "r²SCAN": 10, "PBEsol": 12}}, "VASP's_error_in_b_in_HSE06_percent": -7}}, "¹⁷O": {"I": "5/2", "γ/2π_MHz/T": -5.774, "Q_barn": -0.0256, "natural_abundance_percent": 0.038, "tests_on_radicals": {"with s-like spin": {"all_electron_a_in_HSE06_MHz": -275, "VASP's_error_percent": {"HSE06": 3, "r²SCAN": 15, "PBEsol": 6}}, "with pure p spin": {"all_electron_a_in_HSE06_MHz": -58.8, "VASP's_error_percent": {"HSE06": 5, "r²SCAN": 69, "PBEsol": 19}}, "VASP's_error_in_b_in_HSE06_percent": 2}}}, "about_the_shells": "No symmetry was imposed on the runs. The approximate point group has those of the crystal's operations that keep the nearby atoms within 0.07 Å (0.2 Å in a flexible network, if its bonds match), and the main spins and their couplings within 15%, in HSE06 or on a mesh if one was run. Spins and tensors are averaged over it, since the supercell and its k-point often have less symmetry than the defect. Where they split like nuclei by more than that, the group found is too low. A shell is the nuclei of one element that lie about as far from the defect's middle and whose principal values match within about 5% of the largest, by symmetry or by chance. Its values are their mean, and its place, neighbours and axis are those of one of them. Only the defect's own atoms, those with the most spin and the most strongly coupled are given, and none that lies nearly as close to the defect's image in the next cell. The values are for one frozen structure, whose spin can be gathered on fewer atoms than ESR finds. A real centre that hops or tunnels between like distortions shows their average, and one on another of the host's sites may differ.", "approximate_point_group": "C1", "shells": [{"nucleus": "¹H", "count": 1, "role": "the defect's own", "place_Å": "-0.25 1.28 0.93", "from_the_nearest_atom_with_the_most_spin_Å": 2.42, "neighbours": "1 O at 0.97 Å and 1 Hf at 2.42 Å", "spin_on_each_atom": {"HSE06": 0.013, "DD-PBE0": 0.013, "r²SCAN": 0.013, "PBEsol": 0.013}, "spin_in_its_sphere_in_HSE06": {"s": 0.002}, "isotropic_a_MHz": {"HSE06": 10.5, "DD-PBE0": 10.6, "r²SCAN": 11.1, "PBEsol": 9.89}, "axial_b_MHz": {"HSE06": 1.98, "DD-PBE0": 1.94, "r²SCAN": 1.76, "PBEsol": 1.54}, "principal_values_in_HSE06_MHz": [14.4, 9.3, 7.72], "axis_of_b_in_HSE06": "0.97 0.07 -0.22"}, {"nucleus": "¹⁹F", "count": 1, "role": "the defect's own", "place_Å": "0.25 -1.28 -0.93", "from_the_nearest_atom_with_the_most_spin_Å": 3.45, "neighbours": "3 Hf at 2.10 to 2.49 Å and 2 O at 2.25 Å", "spin_on_each_atom": {"HSE06": 0.003, "DD-PBE0": 0.003, "r²SCAN": 0.003, "PBEsol": 0.003}, "spin_in_its_sphere_in_HSE06": {"p": 0.001}, "isotropic_a_MHz": {"HSE06": 3.97, "DD-PBE0": 3.96, "r²SCAN": 3.56, "PBEsol": 2.87}, "core's_part_of_a_in_HSE06_MHz": -0.85, "axial_b_MHz": {"HSE06": 2.51, "DD-PBE0": 2.54, "r²SCAN": 2.63, "PBEsol": 2.62}, "principal_values_in_HSE06_MHz": [8.99, 1.5, 1.43], "axis_of_b_in_HSE06": "0.65 0.60 0.47"}, {"nucleus": "¹⁷⁷Hf", "count": 1, "role": "the one with the most spin in HSE06", "place_Å": "2.10 1.33 0.36", "neighbours": "7 O at 2.08 to 2.27 Å and 1 H at 2.42 Å", "spin_on_each_atom": {"HSE06": 0.328, "DD-PBE0": 0.322, "r²SCAN": 0.301, "PBEsol": 0.254}, "spin_in_its_sphere_in_HSE06": {"s": 0.002, "p": 0.003, "d": 0.295}, "isotropic_a_MHz": {"HSE06": -20.2, "DD-PBE0": -17.1, "r²SCAN": -21.0}, "axial_b_MHz": {"HSE06": 6.33, "DD-PBE0": 6.48, "r²SCAN": 4.34, "PBEsol": 5.75}, "principal_values_in_HSE06_MHz": [-31.3, -21.8, -7.59], "axis_of_b_in_HSE06": "0.12 0.99 -0.06"}, {"nucleus": "¹⁷⁷Hf", "count": 1, "place_Å": "4.12 3.76 0.78", "from_the_nearest_atom_with_the_most_spin_Å": 3.19, "neighbours": "7 O at 2.07 to 2.25 Å", "spin_on_each_atom": {"HSE06": 0.158, "DD-PBE0": 0.158, "r²SCAN": 0.152, "PBEsol": 0.138}, "spin_in_its_sphere_in_HSE06": {"s": 0.001, "p": 0.002, "d": 0.132}, "isotropic_a_MHz": {"HSE06": -19.2, "DD-PBE0": -18.2, "r²SCAN": -25.7, "PBEsol": -10.6}, "axial_b_MHz": {"HSE06": 5.62, "DD-PBE0": 5.73, "r²SCAN": 4.86, "PBEsol": 5.21}, "principal_values_in_HSE06_MHz": [-26.1, -23.6, -8.0], "axis_of_b_in_HSE06": "0.98 0.19 0.06"}, {"nucleus": "¹⁷⁷Hf", "count": 1, "place_Å": "4.60 0.73 -1.85", "from_the_nearest_atom_with_the_most_spin_Å": 3.39, "neighbours": "7 O at 2.05 to 2.22 Å", "spin_on_each_atom": {"HSE06": 0.029, "DD-PBE0": 0.029, "r²SCAN": 0.033, "PBEsol": 0.037}, "spin_in_its_sphere_in_HSE06": {"s": 0.001, "d": 0.028}, "isotropic_a_MHz": {"HSE06": 18.8, "DD-PBE0": 19.0, "r²SCAN": 13.3, "PBEsol": 15.5}, "axial_b_MHz": {"HSE06": -0.79, "DD-PBE0": -0.82, "r²SCAN": -0.79, "PBEsol": -0.97}, "principal_values_in_HSE06_MHz": [19.7, 19.5, 17.2], "axis_of_b_in_HSE06": "-0.29 -0.62 0.73"}, {"nucleus": "¹⁷⁷Hf", "count": 1, "place_Å": "4.60 5.93 -1.82", "from_the_nearest_atom_with_the_most_spin_Å": 5.67, "neighbours": "7 O at 2.04 to 2.25 Å", "spin_on_each_atom": {"HSE06": 0.007, "DD-PBE0": 0.007, "r²SCAN": 0.009, "PBEsol": 0.01}, "spin_in_its_sphere_in_HSE06": {"d": 0.006}, "isotropic_a_MHz": {"HSE06": 15.3, "DD-PBE0": 15.7, "r²SCAN": 14.5, "PBEsol": 17.4}, "axial_b_MHz": {"HSE06": -0.34, "DD-PBE0": -0.35, "r²SCAN": -0.33, "PBEsol": -0.42}, "principal_values_in_HSE06_MHz": [15.8, 15.5, 14.6], "axis_of_b_in_HSE06": "0.62 0.04 0.79"}, {"nucleus": "¹⁷O", "count": 1, "place_Å": "3.70 2.29 -0.71", "from_the_nearest_atom_with_the_most_spin_Å": 2.15, "neighbours": "4 Hf at 2.14 to 2.27 Å", "spin_on_each_atom": {"HSE06": 0.081, "DD-PBE0": 0.08, "r²SCAN": 0.076, "PBEsol": 0.07}, "spin_in_its_sphere_in_HSE06": {"p": 0.018}, "isotropic_a_MHz": {"HSE06": -1.72, "DD-PBE0": -1.69, "r²SCAN": -6.65, "PBEsol": 0.34}, "core's_part_of_a_in_HSE06_MHz": 3.55, "axial_b_MHz": {"HSE06": -6.59, "DD-PBE0": -6.58, "r²SCAN": -6.33, "PBEsol": -5.64}, "principal_values_in_HSE06_MHz": [-14.9, 5.74, 4.01], "axis_of_b_in_HSE06": "-0.62 0.69 0.37", "quadrupole_coupling_eQVzz/h_MHz": {"HSE06": 0.33, "DD-PBE0": 0.33, "r²SCAN": 0.3, "PBEsol": 0.29}, "η_in_HSE06": 0.26}, {"nucleus": "¹⁷⁷Hf", "count": 1, "place_Å": "3.73 0.74 3.42", "from_the_nearest_atom_with_the_most_spin_Å": 3.52, "neighbours": "7 O at 2.04 to 2.25 Å", "spin_on_each_atom": {"HSE06": 0.013, "DD-PBE0": 0.013, "r²SCAN": 0.015, "PBEsol": 0.017}, "spin_in_its_sphere_in_HSE06": {"d": 0.012}, "isotropic_a_MHz": {"HSE06": 12.1, "DD-PBE0": 12.1, "r²SCAN": 9.17, "PBEsol": 10.6}, "axial_b_MHz": {"HSE06": -0.4, "DD-PBE0": -0.41, "r²SCAN": -0.39, "PBEsol": -0.47}, "principal_values_in_HSE06_MHz": [12.6, 12.3, 11.3], "axis_of_b_in_HSE06": "0.47 0.69 0.55"}], "agreement_between_methods": {"about": "Each is against HSE06. The overlap is 1 − Σ|s − s′|/Σ(|s| + |s′|) over all atoms, and is 1 where their spins are the same. The counts and the mean are over the shells above that have a principal value of 5 MHz or more in HSE06, and the mean is of the changes' sizes, in the principal value whose axis lies nearest to that of HSE06's largest. DD-PBE0 has nearly HSE06's share of exact exchange in this host, so their agreement is little test.", "DD-PBE0": {"overlap_of_the_atoms'_spins": 0.99, "shells_with_the_same_sign_of_a": "8 of 8", "same_strongest_shell": true, "mean_change_in_the_largest_principal_value_percent": 2}, "r²SCAN": {"overlap_of_the_atoms'_spins": 0.95, "shells_with_the_same_sign_of_a": "8 of 8", "same_strongest_shell": false, "mean_change_in_the_largest_principal_value_percent": 14}, "PBEsol": {"overlap_of_the_atoms'_spins": 0.88, "shells_with_the_same_sign_of_a": "6 of 8", "same_strongest_shell": false, "mean_change_in_the_largest_principal_value_percent": 25}}, "host_crystal": {"space_group": "P2_1/c", "primitive_cell_Å": ["5.1136 0.0000 -0.0068", "0.0000 5.1816 0.0000", "-0.8647 0.0000 5.2237"], "supercell_matrix": [[-1, 2, -1], [1, 2, 1], [2, -1, -1]], "nearest_image_Å": 12.4}, "run_times": ["a rough start in PBEsol or PBEsol+U, an HSE06 relaxation, and the couplings in HSE06 and then in the three other methods, in VASP (146 atoms): 4,419 s on 16 vCPUs (Intel Xeon)."]}